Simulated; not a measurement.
{"formula": "SrAu4Ga2Al", "space_group": "R-3m", "property": "plasma frequency and Fermi velocity", "method": {"name": "r²SCAN", "program": "The DFT code and BoltzTraP2 26.3.1", "known_error": "In our tests on 28 metals, its plasma frequencies missed the measured ones by 13% in the median and were mostly too high, most of all in the magnets Fe and FeSn, at 1.7 and 2.6 times the measured."}, "notes": ["BoltzTraP2 interpolated the bands from 391 irreducible k-points. The sums over the Fermi surface are at 300 K, without spin–orbit coupling. The plasma frequency is Drude's, unscreened. All electrons are taken to have one mean free path λ, which isn't calculated. Correlations that make electrons heavier are left out."], "structure": {"cell": {"a": 4.442, "c": 28.32}, "sites": [["Sr", "3a", 0, 0, 0], ["Au", "6c", 0, 0, 0.141], ["Au", "6c", 0, 0, 0.4075], ["Ga", "6c", 0, 0, 0.2512], ["Al", "3b", 0, 0, 0.5]], "relaxed_in": "r²SCAN", "starting_structure": "a calculated one from the Alexandria database"}, "values": {"plasma_frequency_eV": 5.7, "rms_fermi_velocity_1e5_m_per_s": 9.42, "resistivity_times_mean_free_path_1e-16_ohm_m2": 15.2, "lowest_plasma_frequency_eV": 2.61, "highest_plasma_frequency_eV": 6.74, "resistivity_times_mean_free_path_along_best_axis_1e-16_ohm_m2": 11.3, "resistivity_times_mean_free_path_along_worst_axis_1e-16_ohm_m2": 49.8}, "ground_state": {"method": "r²SCAN", "program": "dft", "energy_above_hull_meV_per_atom": 86, "magnetic_order": "none"}, "notes_on_the_results": {"notes": ["The plasma frequency is 6.74 eV in the ab plane and 2.61 along c, with a root mean square of 5.70. On their own k-mesh, these sums have 0.28 states per eV and atom at the Fermi level.", "The resistivity times λ is 11.3 × 10⁻¹⁶ Ω m² in the ab plane and 49.8 along c, with a harmonic mean of 15.2."]}, "run_times": {"this_property": ["r²SCAN single point with band energies (8 atoms, 338 k-points, bands at 60 k-points): 17 s on 4 vCPUs (AMD EPYC).", "r²SCAN single point with band energies, 4 runs (8 atoms, 338 k-points): from 9 s (bands at 144 k-points) to 18 s (bands at 320 k-points) on 16 vCPUs (AMD EPYC), summing to 60 s.", "BoltzTraP2, band interpolation and Boltzmann transport, 3 runs (8 atoms, 5 bands): from 13 s (60 irreducible k-points) to 16 s (391 irreducible k-points) on 4 vCPUs (AMD EPYC), summing to 42 s.", "Together these used 20 vCPU-minutes."]}}